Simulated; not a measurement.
{"formula": "Mg2TiO4", "space_group": "Fd-3m", "property": "point defect", "of": {"defect": "interstitial Mg"}, "method": {"name": "r²SCAN supercell at one k-point, searched from several starting structures in PBEsol, corrected for its size, and set against HSE06's band edges", "program": "VASP 6.6.1, with our DFT code for the band edges and the permittivity, and pydefect 0.10.1 for the correction"}, "notes": ["The remaining notes are on the crystal's structure and ground state.", "In a wide-gap oxide of Ti, V, Nb, Ta, Mo or W, the gap in r²SCAN is typically 0 to 15% below the measured edge of absorption, by our tests."], "caution": "Some of these results are doubtful; see the notes after them.", "values": {"host_band_gap_eV": 6.3, "stable_charges": [2, 1, 0], "further_charges_may_be_stable": true, "transition_levels": [{"charges": "+2/+1", "above_valence_band_eV": 3.3, "below_conduction_band_eV": 3.0, "kind": "electron localised at the defect"}, {"charges": "+1/0", "above_valence_band_eV": null, "below_conduction_band_eV": null}], "formation_energy_with_fermi_level_at_valence_band_top_eV": {"+2": -4.61, "+1": -1.31, "0": 4.69}, "formation_energy_with_fermi_level_in_mid_gap_eV": 1.69, "growth_for_these_energies": {"favours_the_defect": "most", "chemical_potentials_from_elements_at_0_K_eV": {"Mg": -1.3}, "in_equilibrium_with": ["solid MgO from the Materials Project", "solid MgTiO₃ from the Materials Project", "solid TiO from the Materials Project"]}, "opposite_growth": {"chemical_potentials_from_elements_at_0_K_eV": {"Mg": -4.85}, "in_equilibrium_with": ["O₂ gas at 1000 K and 1 bar", "solid MgO from the Materials Project"], "adds_to_formation_energy_eV": 3.55}, "unpaired_electrons": {"+2": 0, "+1": 1, "0": 2}, "capture_of_a_carrier": {"charge_before": 1, "captures": "hole", "zero_phonon_line_eV": 3.3, "relaxation_energy_eV": 0.99, "mean_phonon_energy_meV": 78, "huang_rhys_factor": 12.8, "classical_barrier_to_nonradiative_capture_eV": 1.33, "emission_peak_if_radiative_eV": 2.3, "emission_width_at_300_K_eV": 0.69}}, "structure": {"origin_choice": 2, "cell": {"a": 8.378}, "sites": [["Mg", "16c", 0, 0, 0], ["Ti", "8b", 0.375, 0.375, 0.375], ["O", "32e", 0.2482, 0.2482, 0.2482]], "relaxed_in": "r²SCAN", "starting_structure": "a calculated one from the Open Quantum Materials Database"}, "ground_state": {"method": "r²SCAN", "program": "our DFT code", "energy_above_hull_meV_per_atom": 0, "magnetic_order": "none"}, "notes_on_the_results": {"notes": ["Charges from +2 to −2 were calculated, in a supercell of 84 atoms whose images lie 10.3 Å apart. There, at one mean-value k-point, away from Γ, VASP relaxed 14 defect structures with PBEsol, and then, with r²SCAN, the best at each charge that the defect held. A relaxation stops, often at its first step in the second functional, once it is predicted to gain under 4 meV more in the first or 8 meV in the second, and that gain is counted. One that runs out of steps may have up to 50 meV left. The size correction (after Kumagai and Oba) uses a static permittivity of 9.6.", "Aligned by the mean electrostatic potential, HSE06's valence-band top lies 0.76 eV below r²SCAN's, and its conduction-band bottom 0.56 eV above r²SCAN's, whose gap is 4.97 eV with the supercell's settings. Unless it is said below, a deep level stays put while those edges move, so its depth changes by that edge's shift.", "At the level (+2/+1) the electron is localised on a single Ti (one with 6 O neighbours). Its energy is taken from the orbital that it fills, in the distorted cell with that orbital empty, since r²SCAN would spread it out, and moves with the conduction-band bottom from r²SCAN to HSE06. The level (+1/0) isn't settled, since if the localised electron comes out too deep, it comes out too near the conduction band. The crossing (+2/0) doesn't depend on that, and lies 4.65 eV above the valence-band top.", "At a charge of +2, it has 5 O at 1.83 to 2.15 Å, and one Ti atom has moved 1.4 Å away from it. At a charge of 0, with two unpaired electrons and 89% of the atoms' spin on two Ti, it has 6 O at 1.97 to 2.17 Å and 2 Ti at 2.34 Å. At a charge of +1 the defect has the localised electron. 69% of its orbital is on one Ti, with 11% on another Ti nearby. The first Ti's 6 bonds to O, of 1.78 to 2.40 Å, change by between −0.04 and +0.10 Å.", "From its element at 0 K, whatever else that would form, it costs 1.30 eV less.", "At a charge of +1 the defect can capture a hole from the valence-band top, which frees 3.30 eV. The atoms then move, by 1.3 amu^½ Å in mass-weighted distance, and give 0.99 eV to phonons, so the emission peaks at 2.30 eV. Of that relaxation, 0.33 eV is the correction for the cell's size, mostly for the ions' polarisation beyond it. The motion and its forces are only those within the cell. By the forces that set off that motion, the phonons' mean energy is 78 meV, and so the Huang–Rhys factor is 13. That makes the band 0.66 eV wide at half its height in the cold, and 0.69 eV at 300 K. The two states' parabolas cross 1.3 eV up, which is the classical barrier to capture without light. Any error in HSE06's gap passes into these energies. Stiff modes rule the phonons' mean energy, so the Huang–Rhys factor is a lower bound. The hole is taken from its band's edge, though by this method it first traps itself in this crystal, by 0.57 eV, which would lower the zero-phonon line by as much. In our tests in GaN, this method's emission peaks were 0.15 to 0.9 eV too low.", "At a charge of −1, r²SCAN's own state would be stable. It is left out, since this method can't put a further electron's energy on the same footing as the trapped first one's, so the defect may well turn negative.", "These further numbers aren't settled. States at a charge of −1 and −2 aren't counted, since this method can't put a further, loosely held electron on the same footing as the trapped first one. If they are counted, then by r²SCAN's own states, at +2, +1, 0, −1 and −2, without the trapped one, (+1/−1) lies 0.94 eV below the conduction-band bottom, and (−1/−2) lies 0.62 eV below the conduction-band bottom.", "By this method an electron also traps itself in the perfect crystal, by 1.04 eV, so no more than the rest of its depth binds it to the defect.", "These numbers aren't settled, and are only for information. Counted from the valence-band top, the runs put the level (+1/0) at 6.00 eV.", "O₂ is taken as no richer than at 1000 K and 1 bar, and all else is at 0 K. With the Fermi level less than 2.30 eV above the valence-band top its energy is below zero, so it would form until it had pushed the Fermi level back.", "The charge +1 may not be stable, since its electron moves with a band edge that may lie far beyond HSE06's. Each charge's spin was chosen at a k-point that splits degenerate levels, and in PBEsol unless another came close there, so a higher one may be the true one. Only its likeliest places were calculated, so a lower one may have been missed. Only the nearest neighbours are listed, so longer bonds may be left out. In such a compound of Ti, HSE06's gap may be too wide as well as too narrow, and the levels' depths err with it. The edges' error also passes into the formation energies of charged states, and of those with a shallow or localised carrier."], "on_the_method": {"known_error": "This sort of defect wasn't checked systematically, but donors' levels deeper than 0.1 eV were 0.4 eV from measured ones on average, and anion vacancies' 0.6 eV; formation energies were 0.5 eV off for Schottky and Frenkel pairs, nearly all in halides, and a like calculation of neutral oxygen vacancies was 0.8 eV off."}}, "run_times": {"this_property": ["Our DFT code, r²SCAN single point (14 atoms, 4×4×4 k-mesh): 5 s on 4 vCPUs (AMD EPYC).", "Our DFT code, HSE06 single point with band energies (14 atoms, 4×4×4 k-mesh, bands at 1 k-point): 31 s on 16 vCPUs (AMD EPYC).", "Our DFT code, r²SCAN single point with band energies (14 atoms, 5×5×5 k-mesh, bands at 4 k-points): 9 s on 4 vCPUs (AMD EPYC).", "Our DFT code, r²SCAN DFPT Γ-point phonons, permittivity and Born charges with their ground state (14 atoms, 4×4×4 k-mesh, further k-points of its own for the field's response): 22 s on 16 vCPUs (AMD EPYC).", "pydefect, finite-size charge corrections, 20 runs: 1 to 4 s each on 4 vCPUs (AMD EPYC), summing to 44 s.", "Its runs, timed or not, include those on the perfect crystal, and any on an element, but not those behind its hull of competing phases."]}}